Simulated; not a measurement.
{"formula": "TiW3N4", "space_group": "Pm-3m", "property": "barrier to an atom's migration", "of": {"atom": "N", "mechanism": "vacancy", "path": "the easiest"}, "method": {"name": "a search for hops in the learned potential PET-MAD, which gave no path to be calculated in r²SCAN", "program": "UPET 0.3.1 and ASE 3.30", "known_error": "Nonmetals' vacancies in metals weren't tested against measurements, but plain r²SCAN missed 15 measured barriers of other vacancies by 0.12 eV on average."}, "notes": ["Within one search, any second potential only recalculates the energies, with no atom moved, and its figures aren't given here.", "The values leave out spin–orbit coupling."], "values": {"barrier_eV": null}, "structure": {"cell": {"a": 4.305}, "sites": [["Ti", "1a", 0, 0, 0], ["W", "3c", 0, 0.5, 0.5], ["N", "1b", 0.5, 0.5, 0.5], ["N", "3d", 0.5, 0, 0]], "relaxed_in": "r²SCAN", "starting_structure": "an ordered model of a disordered alloy, made by putting other elements into a structure from the Materials Project or the Crystallography Open Database and relaxing it with the learned potential PET-OMat"}, "ground_state": {"method": "r²SCAN", "program": "dft", "energy_above_hull_meV_per_atom": 534, "magnetic_order": "none"}, "notes_on_the_results": {"notes": ["No barrier is given, since the perfect crystal is unstable in the learned potential PET-MAD: relaxed from small random shifts, its atoms end up to 0.4 Å from their sites, and its energy falls by 224 meV per atom, which is too far for the search to follow hops between those sites. That rests on structures that the potential relaxed and DFT didn't."]}, "run_times": {"this_property": ["The learned potential PET-MAD, relaxations and nudged elastic bands for a vacancy's hops, unfinished (63 atoms): 20 s on 16 vCPUs (Intel Xeon)."]}}